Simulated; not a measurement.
{"formula": "Ba2CuTaS5", "space_group": "Cmc2_1", "property": "orbital make-up of the electronic states", "method": {"name": "r²SCAN, with Löwdin's projections of the states", "program": "our DFT code", "known_error": "In our tests on 61 crystals, our DFT code and VASP agreed within 0.05 eV on a centre and 1 point on a share nine times in ten, but another choice of orbitals often changes a share by 10 to 60% of itself, and typically moves a centre by 0.1 eV, or by 0.3 for an early metal's d and 0.7 for a metal's p."}, "notes": ["Our DFT code projects the states on free atoms' orbitals, made orthogonal by Löwdin's method, and our own script averages over energy, so counts and shares are approximate.", "A shell's centre is the mean energy of the middle 80% of its filled states, over all its element's atoms, and its marks are the means around their 10% and 90% points. Its count includes its share of the bonds, so a formally empty shell has one too.", "Energies are from the Fermi level, and states are counted down to −12 eV, or −17 for Ba 5p, Ta 5d and S 3p. A shell may have gaps between its marks, so its centre is a mean and needn't be a level. Weight in a distant band can pull a mark far out, and the centre too.", "Densities of states are of both spins, and are converged to about 5%, except beside narrow peaks and in dips. Those at the Fermi level are averaged over about 0.1 eV, so beside a steep edge they take in its tail.", "The rest of the states lies in shells that aren't named, such as most elements' outer s, or in no orbital, as between the atoms. Most metals' empty p shells aren't projected on, so their neighbours' counts and shares take in part of that weight.", "The empty d shell of Ba is projected on for the shares, and not for the counts.", "The d shell of Ba is wide enough to take in part of the neighbours' states, so its weight at the Fermi level can be too high.", "These states are calculated without spin–orbit coupling, which would split Ba 5p and Ta 5d.", "The remaining notes are on the crystal's structure and ground state.", "r²SCAN puts Cu's and Ag's filled d levels too high, so such a compound's gap is typically 0.6 to 1.1 eV too narrow, and can close."], "structure": {"cell": {"a": 3.854, "b": 17.983, "c": 12.485}, "sites": [["Ba", "4a", 0, 0.1138, 0], ["Ba", "4a", 0, 0.1227, 0.3754], ["Cu", "4a", 0, 0.4208, 0.2488], ["Ta", "4a", 0, 0.1986, 0.677], ["S", "4a", 0, 0.0684, 0.6463], ["S", "4a", 0, 0.2896, 0.0452], ["S", "4a", 0, 0.3004, 0.3135], ["S", "4a", 0, 0.3358, 0.6838], ["S", "4a", 0, 0.4946, 0.3962]], "relaxed_in": "r²SCAN", "starting_structure": "a calculated one from the Alexandria database"}, "values": {"filled_shells": {"Ba 5p": {"electrons_per_atom": 6.0, "centre_eV": -12.53, "lower_mark_eV": -13.5, "upper_mark_eV": -11.3}, "Cu 3d": {"electrons_per_atom": 9.6, "centre_eV": -2.28, "lower_mark_eV": -3.9, "upper_mark_eV": -0.7}, "Ta 5d": {"electrons_per_atom": 3.5, "centre_eV": null, "lower_mark_eV": null, "upper_mark_eV": -1.3}, "S 3p": {"electrons_per_atom": 5.0, "centre_eV": -2.81, "lower_mark_eV": -5.0, "upper_mark_eV": -0.8}}, "states_at_the_fermi_level_per_eV_per_atom": 0.1, "mean_states_per_eV_per_atom_in_ranges_from_the_fermi_level": {"−1.5 to 0 eV": 0.72, "−0.3 to 0 eV": 0.21, "0 to 0.3 eV": 0.12, "0 to 1.5 eV": 0.22}, "shares_at_the_fermi_level_percent": {"S 3p": 45, "Ta 5d": 26, "Cu 3d": 20, "Ba 5d": 4, "the rest": 5}, "states_at_the_fermi_level_per_eV_per_atom_of_its_element": {"Ba 5d": 0.017, "Cu 3d": 0.18, "Ta 5d": 0.24, "S 3p": 0.083}}, "ground_state": {"method": "r²SCAN", "program": "our DFT code", "energy_above_hull_meV_per_atom": 82, "magnetic_order": "none"}, "notes_on_the_results": {"notes": ["Part of Ta 5d lies far down, among the s bands, which pull its lower mark down to −10.2 eV, and can pull its centre too, which comes out at −4.15 eV, so neither is given as a value.", "Within 1.5 eV of the Fermi level the density of states, per eV and atom and averaged over about 0.1 eV, is highest (1.25) at −0.75 eV. It stays above half of that from −0.97 to −0.53 eV. Within 1.5 eV of the Fermi level it is lowest (0.089) at +0.05 eV."]}, "run_times": {"this_property": ["Our DFT code, r²SCAN single point with density of states, 2 runs (18 atoms, 300 k-points, 1,734-point k-mesh for the density of states): 3.3 to 3.6 min each on 16 vCPUs (AMD EPYC).", "Of these, the runs added for the analysis of the shells (methods run: r²SCAN) used 57 vCPU-minutes.", "Of these, the runs added for the analysis of the Fermi level (methods run: r²SCAN) used 53 vCPU-minutes.", "A calculation may also rest on runs that weren't added for it."]}}